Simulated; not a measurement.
{"formula": "Sc3Te2Se", "space_group": "C2/m", "property": "Bader charges", "method": {"name": "r²SCAN, with Bader's analysis of the density", "program": "our DFT code", "known_error": "In our tests on over 100 crystals, our DFT code's and VASP's mean charges of an element differed by 0.01 e in the median, and by about 0.3 e at most, in perchlorates, where our DFT code's match a calculation with all the electrons."}, "notes": ["Sites are numbered by element in the order of the structure's list, and are given only where an element's atoms differ by 0.05 e or more.", "A Bader charge is not an oxidation state: in a salt it's usually smaller, and in an alloy it also counts how the atoms share the space.", "Our own script averages the atoms' charges, and gives any maximum of the density on a bond between two like atoms of a non-metal or metalloid to those atoms.", "Electrons between the atoms, as in an electride, count as an atom's unless the density has a maximum there.", "The values leave out spin–orbit coupling."], "structure": {"cell": {"a": 7.031, "b": 12.196, "c": 7.049, "beta": 109.4}, "sites": [["Sc", "4i", 0.209, 0, 0.7118], ["Sc", "8j", 0.2454, 0.1794, 0.2784], ["Te", "2a", 0, 0, 0], ["Te", "2d", 0, 0.5, 0.5], ["Te", "4g", 0, 0.3417, 0], ["Se", "4h", 0, 0.1691, 0.5]], "relaxed_in": "r²SCAN", "starting_structure": "a calculated one from the Alexandria database"}, "values": {"mean_charges_e": {"Sc": 1.52, "Te": -1.4, "Se": -1.76}, "charges_of_unlike_sites_e": {"Te1": -1.38, "Te2": -1.46, "Te3": -1.37}, "mean_basin_volumes_Å3": {"Sc": 12.4, "Te": 37.6, "Se": 30.2}}, "ground_state": {"method": "r²SCAN", "program": "our DFT code", "energy_above_hull_meV_per_atom": 63, "magnetic_order": "none"}, "run_times": {"this_property": ["Our DFT code, r²SCAN single point with Bader charges (12 atoms, 288 k-points): 18 s on 16 vCPUs (AMD EPYC)."]}}